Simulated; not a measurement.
{"formula": "Y2Rh5SnSi2", "space_group": "P4/mbm", "property": "electric field gradients and quadrupole couplings", "method": {"name": "r²SCAN", "program": "dft", "known_error": "In our tests on 74 crystals, 83 quadrupole couplings of various elements lay typically 10% from the measured ones, and within 25% four times in five, though small ones can be far off."}, "notes": ["The gradients are for atoms at rest. Vzz is the tensor's principal value of largest size. A site's number counts its element's sites in the structure's order.", "Spin–orbit coupling is left out, which can move the gradients at and beside Sn. In our tests it moved some heavy elements' by next to nothing, and Bi's in Bi₂Se₃ by over half."], "caution": "Some of these results are doubtful; see the notes after them.", "structure": {"cell": {"a": 9.745, "c": 3.51}, "sites": [["Y", "4g", 0.1764, 0.6764, 0], ["Rh", "2c", 0, 0.5, 0.5], ["Rh", "8j", 0.0695, 0.218, 0.5], ["Sn", "2a", 0, 0, 0], ["Si", "4g", 0.3792, 0.8792, 0]], "relaxed_in": "r²SCAN", "starting_structure": "a calculated one from the Alexandria database"}, "values": {"sites": {"Y": {"Vzz_1e21_V_per_m2": -5.12, "asymmetry": 0.03}, "Rh1": {"Vzz_1e21_V_per_m2": -2.22, "asymmetry": 0.61, "Vzz_axis": "at right angles to c"}, "Rh2": {"Vzz_1e21_V_per_m2": 1.64, "asymmetry": 0.7, "Vzz_axis": "along c"}, "Sn": {"Vzz_1e21_V_per_m2": 5.59, "asymmetry": 0.0}, "Si": {"Vzz_1e21_V_per_m2": -1.9, "asymmetry": 0.33}}}, "ground_state": {"method": "r²SCAN", "program": "dft", "energy_above_hull_meV_per_atom": 32, "magnetic_order": "none"}, "notes_on_the_results": {"notes": ["At Rh1, a coarser mesh of k-points changes the gradient by 14%.", "At Rh2, a coarser mesh of k-points changes the gradient by 8%.", "By Löwdin's projections, Rh1's d orbitals hold 8.41 electrons, and dxy + dx²−y² − (dxz + dyz)/2 − dz² is +0.15, with z along the axis of Vzz; Rh2's d orbitals hold 8.44 electrons, and dxy + dx²−y² − (dxz + dyz)/2 − dz² is −0.02, with z along the axis of Vzz. These counts move charge from anions to cations, so they compare only between sites with like neighbours, and to about 0.03 electron. A positive imbalance makes Vzz more positive, but uneven p orbitals, which aren't counted, often outweigh it.", "At Y, Sn and Si, a coarser mesh of k-points may change the gradient by up to a quarter, or by 0.04 × 10²¹ V/m² where it is small."]}, "run_times": {"this_property": ["r²SCAN single point with electric field gradients, 2 runs (20 atoms): 15 s (252 k-points) and 28 s (550 k-points) on 16 vCPUs (Intel Xeon).", "r²SCAN single point (20 atoms, 252 k-points): 39 s on 16 vCPUs (Intel Xeon).", "Together these used 22 vCPU-minutes."]}}